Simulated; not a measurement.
{"formula": "Mn2SiB2", "space_group": "Cmmm", "property": "magnetic ground state among collinear orders", "method": {"name": "r²SCAN", "program": "dft", "known_error": "On metals of V to Ni other than oxides and halides in our tests, it told rightly whether a magnet has a net moment or is an antiferromagnet in 82 of 96, made strong magnets' net moments 14% too large on average, and gave moments to 13 of 22 that have no magnetic order. Its competing phases and elements may have used one too. Put on one zero, their energies agreed within 0.13 meV per atom in nine of ten, but about one magnetic run in fifty ended in another state."}, "notes": ["The moments are spins alone, and a site's is that within a sphere whose radius is about 0.4 of its atom's shortest bond.", "r²SCAN can give a metal moments that are too large, or that the real one lacks, and can choose the wrong order."], "caution": "Some of these results are doubtful; see the notes after them.", "structure": {"cell": {"a": 2.98, "b": 10.294, "c": 2.963}, "sites": [["Mn", "4i", 0, 0.1357, 0], ["Si", "2c", 0.5, 0, 0.5], ["B", "4j", 0, 0.295, 0.5]], "relaxed_in": "r²SCAN", "starting_structure": "a calculated one from the Open Quantum Materials Database"}, "values": {"magnetic_order": "antiferromagnetic", "kind_of_order_is_decided_in_this_method": true, "net_moment_μB_per_formula_unit": 0.0, "site_moments_μB": {"Mn": [2.34, -2.34]}, "list_of_orders": [{"order": "the ground state's order (spins opposed in none of the Mn–Mn pairs at 2.79 Å, all at 2.96 Å and none at 2.98 Å)", "energy_meV_per_magnetic_atom": -216}, {"order": "spins opposed in all of the Mn–Mn pairs at 2.79 Å, all at 2.96 Å and none at 2.98 Å", "energy_meV_per_magnetic_atom": -91}, {"order": "spins opposed in 1/3 of the Mn–Mn pairs at 2.79 Å, all at 2.96 Å and all at 2.98 Å", "energy_meV_per_magnetic_atom": -49}, {"order": "spins opposed in all of the Mn–Mn pairs at 2.79 Å, none at 2.96 Å and none at 2.98 Å (1.7 μB on Mn)", "energy_meV_per_magnetic_atom": -32}, {"order": "parallel spins", "energy_meV_per_magnetic_atom": 0}]}, "ground_state": {"method": "r²SCAN", "program": "dft", "energy_above_hull_meV_per_atom": 77}, "notes_on_the_results": {"notes": ["By their coarse meshes of k-points, the list's energies can be several meV off.", "Spins are parallel out to 2.79 Å, and opposed in all of the Mn–Mn pairs at 2.96 Å and in none at 2.98 Å. The spins form alternating (001) layers, 3.0 Å apart.", "This is the lowest state found from 30 collinear starts. The list's distances and energies, per Mn, are from rougher runs with fewer k-points, on one structure close to the final one. With the two compared states relaxed and with the full k-points, this state lies 185 meV per Mn below parallel spins. The list leaves out further states, from −0.1 up."]}}